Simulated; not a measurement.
{"material": "amorphous SiO₂/largely crystalline HfO₂ with an oxide layer of 75% Ga and 25% Nd", "family": "dipole layers between amorphous silica and largely crystalline hafnia", "design": {"dopant": "Ga", "codopant": "Nd", "share": 25}, "added_cations_1e14_per_cm2": {"Ga": 5.44, "Nd": 1.81}, "method": "Learned potentials made this structure. NEP89 quenched the two films, and PET-MAD relaxed them, and then, with every mass set to 25 u, melted the middle of the stack at 5000 K, held it at 3200 K for 4.5 ps, cooled it to 1400 K in 9 ps and then to 100 K, and relaxed it. r²SCAN in our DFT code at 500 eV (PAW, Γ point, dipole correction) then relaxed it for up to 12 steps, towards 0.12 eV/Å. Atoms tagged 0 stayed where the potentials put them, and those tagged 2 moved as one body. The undoped stacks' and crystalline oxides' values were calculated beforehand in our DFT code, with the same PAW files. A threshold shift is the vacuum step of a blank, which is the same stack with a layer of HfO₂, less this stack's. The learned potential is poor for open 4f shells, so it melted La in place of Nd, and only the DFT relaxation tells the two apart. There Nd is trivalent, with its 4f electrons held in the core, so their levels are left out of the gap.", "check_against_measurements": "This method missed its check: for six elements, differences between mean shifts were 0.32 V off, where 0.25 was allowed and predicting no change gives 0.44. That supports a large change's direction, and not its size. The other quantities are unchecked. No measured shift was compared for Ga. No measured shift was compared for Nd.", "limits": "There is no silicon channel, gate metal or fixed charge, and the layer was put at the interface by hand. The potentials have no explicit long-range electrostatics. PET-MAD's energies favour large dipoles more than r²SCAN's do, so it probably exaggerates differences between layers. The slab's free faces can set its gap. The melt's height is fixed by an assumed volume for each oxide, which the added thickness mostly repeats.", "note": "This is one small glass. Its step scatters from glass to glass by 0.6 to 1.2 V, depending on the layer, so only the mean of many is a prediction. A state's shares are as our DFT code divides it among the atoms, and another division would give other shares.", "caution": "Some of these results are doubtful; see the notes after them.", "zero_of_the_shifts": "The blank only adds HfO₂ to HfO₂, which should shift nothing, yet its vacuum step lies 0.26 ± 0.05 V from that of the stack with no layer, for an unknown cause. So the zero of these shifts is unsure by about that much, and those from the blank were mostly more negative than the measured ones. This layer's mean shift is negative from the blank and positive from the stack with no layer, so the calculation doesn't show which way it moves a threshold.", "threshold_shift_of_all_cells_V": {"mean": -0.177, "standard_error": 0.075, "cells": 128, "mean_from_the_stack_with_no_layer": 0.088}, "r2SCAN": {"vacuum_step_hafnia_less_silica_eV": -0.73, "slab_gap_eV": 3.766, "highest_filled_state_shares": {"Si": 0.0, "O": 0.95, "Hf": 0.04, "Ga": 0.0, "Nd": 0.0}, "lowest_empty_state_shares": {"Si": 0.05, "O": 0.51, "Hf": 0.05, "Ga": 0.06, "Nd": 0.33}, "threshold_shift_V": -1.053, "largest_force_left_eV_per_angstrom": 0.062, "dopants": {"Ga": {"effective_coordination_number": 4.26, "oxygen_bond_angstrom": 1.874, "share_of_its_oxygens_on_Si": 0.3, "share_of_its_oxygens_on_Hf": 0.7}, "Nd": {"effective_coordination_number": 4.14, "oxygen_bond_angstrom": 2.357, "share_of_its_oxygens_on_Si": 0.44, "share_of_its_oxygens_on_Hf": 0.67}}, "Si_O_Si_bridges": 42, "oxygens_on_one_Si": 12, "O_O_bonds": 0}, "structure_from_the_learned_potentials": {"cell_angstrom": [10.5, 10.5, 29.0], "elements": "Si Si Si O O Si O Si O O O O O Si O Si O Si O O O Si O O Si O O O O O Si Si Si O Si Si O Si O O O O Si O Si O O O O O Si Si O O O Si Si O O O Si O O Si O O O O O O O O O O Hf O Hf Hf Hf O O Hf O O O O O O Hf Hf O Hf Hf O O Hf Hf O O Hf Hf Hf O O O Hf O Hf O Hf Hf O O O O O Hf O O Hf O O O O O O O O O O Hf O O O O O Hf O O Hf O O O Hf Ga Ga Ga Ga O O O Nd O O O O O Nd O O Ga O Ga O", "tags": "01111111100001010101110111110010001100111110011111000000000100001001011121112222112112211221212212122121211122121112112211112121121122212122222111111111111111111111", "positions_angstrom": [[6.223, 4.49, 6.592], [5.344, 4.224, 9.395], [9.535, 1.701, 10.702], [3.77, 4.508, 8.905], [1.946, 3.665, 16.478], [2.561, 4.715, 9.955], [1.085, 4.916, 9.316], [9.794, 8.675, 14.176], [9.875, 5.979, 11.832], [4.187, 0.811, 5.942], [7.568, 8.087, 6.043], [6.368, 3.982, 8.12], [7.666, 4.291, 5.844], [4.122, 6.009, 14.077], [9.73, 7.758, 7.524], [4.012, 0.82, 14.115], [4.166, 2.169, 8.136], [10.1, 1.072, 13.592], [9.373, 4.705, 7.779], [9.471, 1.943, 12.35], [7.566, 3.038, 16.093], [1.846, 9.71, 13.001], [4.89, 8.663, 6.397], [0.869, 8.608, 13.695], [9.074, 7.374, 11.63], [6.753, 9.634, 10.583], [7.695, 7.242, 10.786], [4.041, 2.143, 13.15], [3.679, 10.112, 8.235], [10.27, 10.38, 7.252], [7.388, 0.036, 9.416], [9.988, 9.17, 8.266], [6.169, 7.696, 6.852], [6.127, 0.39, 8.417], [6.483, 8.103, 10.08], [4.472, 6.525, 11.079], [9.416, 6.224, 5.495], [9.2, 7.764, 5.99], [0.13, 0.528, 10.454], [2.922, 6.099, 10.778], [5.483, 0.405, 14.613], [8.766, 7.924, 13.144], [0.734, 9.487, 10.445], [8.571, 9.499, 8.943], [10.389, 3.931, 8.791], [4.949, 7.968, 10.598], [8.123, 1.338, 10.034], [9.88, 3.198, 10.162], [10.063, 8.497, 10.98], [1.092, 0.655, 13.129], [9.216, 4.729, 6.148], [3.746, 9.859, 6.615], [6.428, 7.874, 8.476], [5.076, 3.48, 5.987], [2.205, 9.547, 6.074], [0.645, 10.102, 5.919], [0.906, 2.618, 6.249], [0.977, 9.071, 8.886], [0.717, 1.18, 5.447], [5.553, 5.579, 10.312], [3.995, 2.358, 6.516], [5.842, 6.102, 6.554], [2.51, 2.918, 6.123], [4.596, 0.791, 8.898], [4.128, 0.811, 10.434], [0.59, 2.769, 7.869], [10.373, 3.712, 5.572], [1.992, 9.36, 11.428], [10.183, 8.895, 5.224], [5.169, 4.854, 14.542], [2.505, 3.536, 11.108], [4.603, 6.621, 12.686], [9.782, 4.638, 21.954], [5.12, 2.766, 16.229], [6.22, 4.618, 16.601], [4.381, 6.34, 20.077], [1.033, 0.503, 22.247], [6.282, 8.411, 23.344], [2.778, 3.165, 23.346], [6.282, 9.885, 21.955], [1.205, 3.235, 19.542], [9.868, 1.999, 19.625], [6.281, 1.913, 21.762], [5.028, 10.123, 17.046], [2.281, 6.394, 17.947], [4.53, 1.868, 23.719], [1.032, 1.873, 23.719], [1.134, 0.682, 20.166], [6.47, 2.881, 19.734], [9.782, 3.167, 23.347], [2.783, 9.888, 21.961], [9.77, 6.944, 19.596], [6.279, 3.164, 23.346], [5.453, 7.142, 17.526], [1.032, 7.121, 23.72], [9.785, 8.416, 23.348], [6.254, 1.15, 16.418], [2.782, 1.915, 21.761], [6.431, 4.703, 18.552], [4.531, 0.501, 22.246], [4.529, 5.75, 22.24], [1.305, 1.53, 16.439], [6.285, 7.162, 21.757], [0.786, 8.298, 19.597], [8.028, 1.868, 23.718], [3.584, 3.6, 15.326], [1.104, 10.108, 16.526], [2.972, 2.117, 19.756], [8.033, 7.118, 23.713], [1.031, 5.755, 22.244], [8.006, 10.028, 18.564], [1.028, 4.315, 23.773], [10.306, 2.886, 17.456], [9.961, 5.782, 17.789], [2.959, 1.534, 15.212], [4.53, 4.31, 23.768], [1.112, 4.655, 18.143], [10.32, 2.112, 14.825], [9.788, 1.918, 21.763], [2.782, 8.414, 23.346], [4.356, 0.588, 20.094], [4.482, 3.305, 19.709], [9.883, 0.394, 18.311], [8.418, 3.3, 19.738], [8.03, 4.311, 23.769], [7.989, 6.139, 20.168], [9.784, 9.888, 21.96], [6.296, 8.905, 19.285], [2.709, 5.13, 14.01], [6.281, 4.635, 21.954], [1.297, 9.897, 18.55], [3.134, 8.818, 18.848], [4.533, 7.116, 23.713], [2.78, 7.165, 21.76], [9.792, 7.167, 21.76], [2.455, 1.193, 18.022], [8.03, 5.75, 22.242], [7.648, 10.16, 16.538], [2.778, 4.638, 21.958], [8.031, 0.5, 22.246], [4.534, 9.558, 23.771], [8.03, 9.56, 23.772], [1.034, 9.564, 23.776], [6.191, 6.826, 19.467], [9.246, 6.28, 16.113], [9.326, 3.332, 15.957], [4.709, 9.792, 18.832], [4.024, 2.377, 11.328], [6.597, 1.418, 18.385], [7.428, 6.147, 16.006], [4.039, 7.219, 15.181], [6.3, 8.406, 15.746], [8.237, 0.661, 20.206], [9.319, 10.252, 14.06], [1.044, 5.812, 20.042], [3.312, 9.94, 13.598], [4.17, 4.873, 16.818], [0.602, 4.591, 12.907], [5.484, 3.07, 10.489], [9.902, 4.863, 15.047], [3.77, 6.64, 16.981], [9.571, 7.987, 15.591], [2.561, 7.199, 19.764], [8.71, 8.196, 18.506]]}, "structure_after_r2SCAN": {"cell_angstrom": [10.5, 10.5, 29.0], "elements": "Si Si Si O O Si O Si O O O O O Si O Si O Si O O O Si O O Si O O O O O Si Si Si O Si Si O Si O O O O Si O Si O O O O O Si Si O O O Si Si O O O Si O O Si O O O O O O O O O O Hf O Hf Hf Hf O O Hf O O O O O O Hf Hf O Hf Hf O O Hf Hf O O Hf Hf Hf O O O Hf O Hf O Hf Hf O O O O O Hf O O Hf O O O O O O O O O O Hf O O O O O Hf O O Hf O O O Hf Ga Ga Ga Ga O O O Nd O O O O O Nd O O Ga O Ga O", "tags": "01111111100001010101110111110010001100111110011111000000000100001001011121112222112112211221212212122121211122121112112211112121121122212122222111111111111111111111", "positions_angstrom": [[6.223, 4.49, 6.592], [5.336, 4.226, 9.387], [9.549, 1.692, 10.699], [3.758, 4.484, 8.902], [2.04, 3.553, 16.462], [2.557, 4.718, 9.962], [1.087, 4.907, 9.309], [9.872, 8.652, 14.185], [9.921, 5.986, 11.862], [4.187, 0.811, 5.942], [7.568, 8.087, 6.043], [6.368, 3.982, 8.12], [7.666, 4.291, 5.844], [4.149, 5.919, 14.035], [9.73, 7.758, 7.524], [4.091, 0.718, 14.095], [4.166, 2.169, 8.136], [10.202, 1.05, 13.566], [9.373, 4.705, 7.779], [9.531, 1.917, 12.346], [7.675, 2.958, 16.037], [1.91, 9.664, 12.957], [4.89, 8.663, 6.397], [0.93, 8.568, 13.649], [9.107, 7.367, 11.66], [6.766, 9.632, 10.587], [7.719, 7.244, 10.813], [4.128, 2.066, 13.156], [3.679, 10.112, 8.235], [10.27, 10.38, 7.252], [7.39, 0.036, 9.422], [9.988, 9.17, 8.266], [6.169, 7.696, 6.852], [6.127, 0.39, 8.417], [6.509, 8.096, 10.09], [4.471, 6.536, 11.042], [9.416, 6.224, 5.495], [9.2, 7.764, 5.99], [0.146, 0.526, 10.436], [2.928, 6.13, 10.716], [5.549, 0.25, 14.596], [8.8, 7.941, 13.168], [0.743, 9.481, 10.443], [8.571, 9.499, 8.943], [10.389, 3.931, 8.791], [4.974, 7.984, 10.617], [8.123, 1.33, 10.057], [9.877, 3.186, 10.146], [10.07, 8.505, 10.991], [1.183, 0.622, 13.09], [9.216, 4.729, 6.148], [3.746, 9.859, 6.615], [6.428, 7.874, 8.476], [5.076, 3.48, 5.987], [2.205, 9.547, 6.074], [0.645, 10.102, 5.919], [0.906, 2.618, 6.249], [0.977, 9.071, 8.886], [0.717, 1.18, 5.447], [5.552, 5.61, 10.247], [3.995, 2.358, 6.516], [5.842, 6.102, 6.554], [2.51, 2.918, 6.123], [4.596, 0.791, 8.898], [4.144, 0.827, 10.432], [0.59, 2.769, 7.869], [10.373, 3.712, 5.572], [2.032, 9.339, 11.379], [10.183, 8.895, 5.224], [5.216, 4.773, 14.466], [2.524, 3.559, 11.137], [4.6, 6.555, 12.647], [9.868, 4.505, 21.915], [5.236, 2.665, 16.108], [6.319, 4.522, 16.515], [4.472, 6.218, 20.032], [1.119, 0.37, 22.208], [6.368, 8.278, 23.305], [2.864, 3.032, 23.307], [6.368, 9.752, 21.916], [1.297, 3.098, 19.508], [9.949, 1.87, 19.597], [6.367, 1.78, 21.722], [5.101, 10.041, 17.03], [2.364, 6.243, 17.931], [4.616, 1.735, 23.68], [1.117, 1.74, 23.68], [1.209, 0.54, 20.125], [6.556, 2.78, 19.694], [9.867, 3.034, 23.307], [2.869, 9.755, 21.921], [9.854, 6.81, 19.564], [6.364, 3.03, 23.307], [5.494, 7.061, 17.499], [1.117, 6.988, 23.681], [9.87, 8.283, 23.309], [6.351, 1.052, 16.382], [2.868, 1.782, 21.722], [6.527, 4.585, 18.469], [4.617, 0.368, 22.207], [4.615, 5.616, 22.2], [1.393, 1.411, 16.429], [6.37, 7.028, 21.718], [0.897, 8.153, 19.558], [8.113, 1.735, 23.678], [3.657, 3.488, 15.28], [1.212, 9.993, 16.484], [3.062, 2.001, 19.727], [8.118, 6.985, 23.674], [1.116, 5.621, 22.204], [8.118, 9.903, 18.496], [1.113, 4.182, 23.734], [10.382, 2.79, 17.427], [10.031, 5.664, 17.742], [3.048, 1.412, 15.204], [4.616, 4.176, 23.728], [1.178, 4.526, 18.114], [10.46, 2.113, 14.769], [9.873, 1.784, 21.723], [2.868, 8.28, 23.307], [4.451, 0.467, 20.056], [4.564, 3.196, 19.679], [9.981, 0.3, 18.238], [8.501, 3.175, 19.728], [8.116, 4.178, 23.729], [8.072, 6.019, 20.123], [9.87, 9.755, 21.92], [6.402, 8.785, 19.23], [2.737, 5.038, 13.984], [6.366, 4.502, 21.915], [1.389, 9.762, 18.512], [3.231, 8.693, 18.816], [4.619, 6.983, 23.674], [2.866, 7.032, 21.72], [9.878, 7.034, 21.721], [2.541, 1.064, 18.0], [8.116, 5.617, 22.202], [7.702, 10.018, 16.474], [2.864, 4.504, 21.918], [8.117, 0.366, 22.207], [4.619, 9.425, 23.732], [8.116, 9.427, 23.733], [1.12, 9.43, 23.737], [6.276, 6.705, 19.424], [9.294, 6.244, 16.101], [9.433, 3.27, 15.927], [4.804, 9.664, 18.809], [4.044, 2.382, 11.346], [6.701, 1.332, 18.331], [7.475, 6.128, 15.956], [4.086, 7.115, 15.156], [6.233, 8.355, 15.747], [8.331, 0.508, 20.156], [9.431, 10.242, 14.083], [1.11, 5.668, 20.009], [3.382, 9.856, 13.55], [4.276, 4.75, 16.766], [0.615, 4.575, 12.985], [5.489, 3.101, 10.504], [9.962, 4.822, 15.021], [3.837, 6.506, 16.954], [9.731, 7.919, 15.585], [2.646, 7.072, 19.729], [8.844, 8.092, 18.471]]}, "notes_on_the_results": {"known_limit": "Where our DFT code holds a lanthanide's 4f shell in the core, it uses pslibrary's PAW files with an added f projector. That projector was set by agreement with VASP, so a repeat in VASP isn't wholly independent. "}, "run_times": ["melt and quench of 2 cells with the learned potential PET-MAD, 64 runs (164 atoms): 2,640 to 5,559 s each on 4 vCPUs (AMD EPYC, Intel Xeon).", "r²SCAN relaxation in our DFT code, 128 runs (164 atoms): 117 to 1,167 s each on 16 vCPUs (AMD EPYC, Intel Xeon).", "HSE06 single point in our DFT code, 4 runs (164 atoms): 481 to 775 s each on 16 vCPUs (AMD EPYC, Intel Xeon)."]}